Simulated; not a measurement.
{"formula": "Bi3(TeO6)(BO3)", "space_group": "P6_3", "property": "piezoelectric response", "method": {"name": "r²SCAN, from the Berry phases and stresses of strained cells, the Born charges and the vibrations at Γ, at 0 K", "program": "dft", "known_error": "In our tests of r²SCAN on three crystals like wurtzite, d₃₃ was 2 to 20% from the measured one, and a soft crystal's coefficients, or those whose electrons' and atoms' parts largely cancel, can be much further off."}, "notes": ["The coefficients are the independent ones of one domain, in Voigt's notation, with x along a and y in the plane of a and b. e is for a held strain, and d for a free crystal. Both change sign in the inverted crystal.", "The values leave out spin–orbit coupling.", "The remaining notes are on the crystal's structure and ground state.", "With spin–orbit coupling a gap in r²SCAN is usually too narrow, so it needn't be nearer the real one than the gap without."], "structure": {"cell": {"a": 8.798, "c": 5.87}, "sites": [["Bi", "6c", 0.0491, 0.3466, 0], ["B", "2a", 0, 0, 0.1851], ["Te", "2b", "1/3", "2/3", 0.5275], ["O", "6c", 0.079, 0.1799, 0.6798], ["O", "6c", 0.1249, 0.5842, 0.7161], ["O", "6c", 0.2141, 0.7538, 0.3395]], "relaxed_in": "r²SCAN", "starting_structure": "a measured one from the Crystallography Open Database"}, "values": {"largest_longitudinal_e_C_per_m2": 1.49, "largest_longitudinal_d_pC_per_N": 13.2, "largest_shear_d_pC_per_N": 8.2, "size_of_hydrostatic_d_pC_per_N": 16.5, "largest_longitudinal_g_mV_m_per_N": 31.9, "largest_thickness_coupling_k2_percent": 5.4, "largest_shear_thickness_coupling_k2_percent": 1.1, "largest_clamped_film_e31f_C_per_m2": 0.32, "largest_harvesting_figure_GPa": 0.36, "e_C_per_m2": {"e14": 0.01, "e15": 0.26, "e31": 0.95, "e33": 1.49}, "d_pC_per_N": {"d14": 0.2, "d15": 6.9, "d31": 1.7, "d33": 13.2}, "elastic_constants_GPa": {"C11": 127, "C12": 37.6, "C13": 51.3, "C33": 100, "C44": 36.9}}, "ground_state": {"method": "r²SCAN", "program": "dft", "energy_above_hull_meV_per_atom": 0, "magnetic_order": "none"}, "notes_on_the_results": {"notes": ["The longitudinal e is largest in size along c, at +1.49 C/m². Of that, +0.03 comes from the electrons with the atoms held, and +1.46 from the atoms' shifts, to which the vibration at 92 cm⁻¹ (37% Te, 31% Bi and 29% O, by kinetic energy) gives +1.54.", "A plate's most nearly longitudinal thickness vibration has a coupling k² of up to 5.4%, with the plate's normal along c. Along it, the static permittivity with the cell held is 44.3, and the stiffness against stretching is 100 GPa. A shear thickness vibration's k² is up to 1.1%, with the normal along any direction normal to c. Its motion is along (x, y, z) = (0.00, 0.00, 1.00) if the normal lies along x, with an e of 0.26 C/m² in size and a stiffness at zero field of 36.9 GPa. The static permittivity along that normal is 17.8.", "In a film that its substrate holds in the plane, the transverse coefficient e₃₁,f, which is the charge on its faces for a stretch in the plane, is up to 0.32 C/m² in size, with the film's normal along any direction 44° from c. With that normal, e₃₁,f is +0.32 C/m² for a stretch along (x, y, z) = (0.72, −0.03, −0.69) if the normal lies between x and z, against +0.21 for one across that. Of the +0.32, −0.01 comes from the electrons with the atoms held, and +0.33 from the atoms' shifts, to which the vibration at 92 cm⁻¹ (37% Te, 31% Bi and 29% O, by kinetic energy) gives +0.61. The harvesting figure e₃₁,f²/ε is up to 0.36 GPa, with the normal along any direction 50° from c, where e₃₁,f is 0.31 C/m² in size and the film's relative permittivity is 29.9.", "In size, the largest longitudinal d is 13.2 pC/N, along c. The largest voltage coefficient g of a plate with electrodes on its faces, which is d over the free crystal's permittivity, both along its normal, is 31.9 mV m/N, along c. The largest shear coefficient of any cut is 8.2 pC/N in size, with the field along any direction 50° from c, and the shear in a plane that contains the field. The hydrostatic coefficient, which is the polarisation that an equal pressure on all sides gives, is 16.5 pC/N in size. For a field along the polar axis, in whichever sense gives the larger result, the least of the three principal strain coefficients is 1.7 pC/N, so the crystal swells in every direction.", "The remaining notes are on the crystal's structure and ground state.", "Without spin–orbit coupling, a wide gap in r²SCAN of an oxide of Bi is typically within about 10% of the measured edge of absorption."]}, "run_times": {"this_property": ["r²SCAN DFPT Γ-point phonons, permittivity and Born charges with their ground state (28 atoms, 36 k-points, further k-points of its own for the field's response): 1.8 min on 16 vCPUs (AMD EPYC).", "r²SCAN single point with Berry-phase polarisation, 3 runs (28 atoms, 45 k-points): 2.1 to 2.3 min each on 4 vCPUs (AMD EPYC), summing to 6.7 min.", "r²SCAN single point with Berry-phase polarisation, 2 runs (28 atoms, 45 k-points): 77 to 86 s each on 16 vCPUs (AMD EPYC).", "Together these used 1.7 vCPU-hours."]}}